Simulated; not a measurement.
{"formula": "BaF2", "space_group": "Fm-3m", "property": "point defect", "of": {"defect": "La on Ba's site"}, "method": {"name": "r²SCAN supercell at one k-point, searched from several starting structures in PBEsol, relaxed in VASP, given its energies by single points in our DFT code, corrected for its size, and set against HSE06's band edges", "program": "VASP 6.6.1 for the supercells' structures, with our DFT code for their energies, our DFT code for the band edges and the permittivity, and pydefect 0.10.1 for the correction", "known_error": "Twenty donors' levels were 0.15 eV from measured ones on average, but the seven deeper than 0.1 eV were 0.4 off and the worst 1.4; formation energies were 0.5 eV off for Schottky and Frenkel pairs, nearly all in halides, and a like calculation of neutral oxygen vacancies was 0.8 eV off. All those tests but the oxygen vacancies' had VASP's energies for the supercells, and not our DFT code's. The cells weren't relaxed again in our DFT code, which would usually change the energies only slightly."}, "notes": ["Where La has a partly filled d or f shell, its levels are less sure, since r²SCAN misplaces such a shell.", "The remaining notes are on the crystal's structure and ground state.", "The gap of a halide in r²SCAN is typically 25 to 35% too narrow, by our tests."], "caution": "Some of these results are doubtful; see the notes after them.", "values": {"host_band_gap_eV": 8.77, "stable_charges": [1, 0], "further_charges_may_be_stable": true, "transition_levels": [{"charges": "+1/0", "above_valence_band_eV": null, "below_conduction_band_eV": null}], "formation_energy_with_fermi_level_at_valence_band_top_eV": {"+1": -7.24, "0": null}, "formation_energy_with_fermi_level_in_mid_gap_eV": -2.86, "growth_for_these_energies": {"favours_the_defect": "most", "chemical_potentials_from_elements_at_0_K_eV": {"La": 0.0, "Ba": -0.45}, "in_equilibrium_with": ["elemental La", "solid Ba₄La₃F₁₇ (structure by analogy)"]}, "unpaired_electrons": {"+1": 0, "0": 1}}, "structure": {"cell": {"a": 6.194}, "sites": [["Ba", "4a", 0, 0, 0], ["F", "8c", 0.25, 0.25, 0.25]], "relaxed_in": "r²SCAN", "starting_structure": "a measured one from the Crystallography Open Database"}, "ground_state": {"method": "r²SCAN", "program": "our DFT code", "energy_above_hull_meV_per_atom": 0, "magnetic_order": "none"}, "notes_on_the_results": {"notes": ["Charges from +1 to −3 were calculated, in a supercell of 48 atoms whose images lie 10.7 Å apart. There, at one mean-value k-point, away from Γ, VASP relaxed 19 defect structures with PBEsol, and then, with r²SCAN, the best at each charge that the defect held. A relaxation stops, often at its first step in the second functional, once it is predicted to gain under 4 meV more in the first or 8 meV in the second, and that gain is counted. One that runs out of steps may have up to 50 meV left. The size correction (after Kumagai and Oba) uses a static permittivity of 7.7.", "Aligned by the mean electrostatic potential, HSE06's valence-band top lies 1.02 eV below r²SCAN's, and its conduction-band bottom 0.39 eV above r²SCAN's, whose gap is 7.35 eV with the supercell's settings. Unless it is said below, a deep level stays put while those edges move, so its depth changes by that edge's shift.", "The formation energies and levels are from single points in our DFT code with r²SCAN, at the same k-point, on the structures that VASP relaxed: the perfect cell's and the defect's at charges of +1, 0, −1 and −3, and also as the trapped electron distorts it. The elements' energies are our DFT code's too, as the chemical potentials are. The structures, the spins, the orbitals that decide which states count and the relaxation that follows a capture are VASP's. So are r²SCAN's own gap and band edges above. Any other structure's energy is VASP's, plus the two codes' difference at the nearest of those charges.", "It isn't known whether the defect can turn negative.", "At a charge of +1, it has 8 F at 2.46 Å, where Ba had 8 F at 2.68 Å. At a charge of 0 the defect has the localised electron. 99% of its orbital is on one La. The La's 8 bonds to F, of 2.46 Å, lengthen by between 0.18 and 0.22 Å.", "The following capture's numbers are only for information, and aren't settled, since the energy of one of its two charges isn't. At a charge of 0 the defect can capture a hole from the valence-band top, which frees 6.22 eV. The atoms then move, by 2.5 amu^½ Å in mass-weighted distance, and give 1.94 eV to phonons, so the emission peaks at 4.28 eV. Of that relaxation, 0.72 eV is the correction for the cell's size, mostly for the ions' polarisation beyond it. The motion and its forces are only those within the cell. By the forces that set off that motion, the phonons' mean energy is 39 meV, and so the Huang–Rhys factor is 50. That makes the band 0.65 eV wide at half its height in the cold, and 0.81 eV at 300 K. The two states' parabolas cross 2.4 eV up, which is the classical barrier to capture without light. Any error in HSE06's gap passes into these energies.", "At a charge of 0 the electron settles on La, whose empty 4f levels r²SCAN puts too low, so that charge's energy and levels aren't settled.", "These numbers aren't settled, and are only for information. With the Fermi level at the valence-band top, the formation energy came out at −1.02 eV at a charge of 0. A localised carrier's energy is from an orbital of the distorted cell without it, and moves with its band edge from r²SCAN to HSE06. Counted from the valence-band top, the runs put the level (+1/0) at 6.22 eV.", "With the Fermi level at the valence-band top, the formation energy is 9.16 eV at a charge of −1, 17.77 eV at −2 and 26.96 eV at −3. By these runs those charges are never stable, and in a larger cell the defect may not keep them.", "F₂ is taken as no richer than at 1000 K and 1 bar, and all else is at 0 K. With the Fermi level less than 7.24 eV above the valence-band top its energy is below zero, so it would form until it had pushed the Fermi level back.", "Only the nearest neighbours are listed, so longer bonds may be left out. HSE06 often makes so wide a gap too narrow, by a few tenths of an eV or, in the widest, by over 2 eV, so levels may lie further from one edge or both than is given, and one just inside the true gap may be missed. The edges' error also passes into the formation energies of charged states, and of those with a shallow or localised carrier.", "Since r²SCAN puts La's 4f levels too low, the charge of 0 may not be stable at all."]}, "run_times": {"this_property": ["Our DFT code, r²SCAN single point, 8 runs: from 4 s (3 atoms, 6×6×6 k-mesh) to 45 s (48 atoms, 1 k-point, spin-polarised, charged cell) on 4 vCPUs, summing to 3.8 min.", "Our DFT code, HSE06 single point with band energies (3 atoms, 5×5×5 k-mesh, bands at 2 k-points): 8 s on 16 vCPUs (AMD EPYC).", "Our DFT code, r²SCAN single point with band energies, 2 runs (3 atoms, 7×7×7 k-mesh): 4 s (bands at 4 k-points) and 6 s (bands at 26 k-points) on 4 vCPUs.", "Our DFT code, r²SCAN DFPT Γ-point phonons, permittivity and Born charges with their ground state (3 atoms, 6×6×6 k-mesh, further k-points of its own for the field's response): 9 s on 4 vCPUs (AMD EPYC).", "pydefect, finite-size charge corrections, 28 runs: 2 to 4 s each on 4 vCPUs, summing to 65 s.", "Its runs, timed or not, include those on the perfect crystal, and any on an element, but not those behind its hull of competing phases."]}}